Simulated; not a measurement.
{"formula": "TlTaH2Cl8", "space_group": "P-1", "property": "electric field gradients and quadrupole couplings", "method": {"name": "r²SCAN+rVV10", "program": "dft", "known_error": "In our tests on 74 crystals, 83 quadrupole couplings of various elements lay typically 10% from the measured ones, and within 25% four times in five, though small ones can be far off."}, "notes": ["The gradients are for atoms at rest. Vzz is the tensor's principal value of largest size. A coupling is the size of eQVzz/h, for the isotope's tabulated quadrupole moment Q (Stone, IAEA, INDC(NDS)-0833, 2021). A site's number counts its element's sites in the structure's order.", "Spin–orbit coupling is left out, which can move the gradients at and beside Tl and Ta. In our tests it moved some heavy elements' by next to nothing, and Bi's in Bi₂Se₃ by over half.", "We haven't compared a gradient at Tl with measurement, so the known error doesn't cover it.", "Our tests had no ²H.", "The remaining notes are on the crystal's structure and ground state.", "The gap of a halide in r²SCAN+rVV10 is typically 25 to 35% too narrow, by our tests."], "caution": "Some of these results are doubtful; see the notes after them.", "values": {"sites": {"Tl": {"Vzz_1e21_V_per_m2": -8.53, "asymmetry": 0.19}, "Ta": {"Vzz_1e21_V_per_m2": -2.98, "asymmetry": 0.99, "isotope": "181Ta", "quadrupole_coupling_size_MHz": 229, "highest_NQR_line_MHz": 43.8}, "H": {"Vzz_1e21_V_per_m2": 2.16, "asymmetry": 0.02, "isotope": "2H", "quadrupole_coupling_size_MHz": 0.149, "highest_NQR_line_MHz": 0.113}, "Cl1": {"Vzz_1e21_V_per_m2": 7.48, "asymmetry": 0.47, "Vzz_axis": "towards a neighbouring Ta", "isotope": "35Cl", "quadrupole_coupling_size_MHz": 14.8, "highest_NQR_line_MHz": 7.66}, "Cl2": {"Vzz_1e21_V_per_m2": 28.1, "asymmetry": 0.18, "Vzz_axis": "towards a neighbouring H", "isotope": "35Cl", "quadrupole_coupling_size_MHz": 55.5, "highest_NQR_line_MHz": 27.9}, "Cl3": {"Vzz_1e21_V_per_m2": 8.04, "asymmetry": 0.5, "Vzz_axis": "towards a neighbouring Ta", "isotope": "35Cl", "quadrupole_coupling_size_MHz": 15.9, "highest_NQR_line_MHz": 8.27}, "Cl4": {"Vzz_1e21_V_per_m2": 7.84, "asymmetry": 0.33, "Vzz_axis": "towards a neighbouring Ta", "isotope": "35Cl", "quadrupole_coupling_size_MHz": 15.5, "highest_NQR_line_MHz": 7.89}}}, "structure": {"cell": {"a": 6.415, "b": 6.2, "c": 8.123, "alpha": 79.03, "beta": 72.62, "gamma": 81.96}, "sites": [["Tl", "1a", 0, 0, 0], ["Ta", "1f", 0.5, 0, 0.5], ["H", "2i", 0.2768, 0.4435, 0.2036], ["Cl", "2i", 0.1682, 0.8378, 0.6348], ["Cl", "2i", 0.2217, 0.4912, 0.0577], ["Cl", "2i", 0.3007, 0.348, 0.4699], ["Cl", "2i", 0.5198, 0.0558, 0.7748]], "relaxed_in": "r²SCAN+rVV10", "starting_structure": "a calculated one from the Alexandria database"}, "ground_state": {"method": "r²SCAN+rVV10", "program": "dft", "energy_above_hull_meV_per_atom": 28, "magnetic_order": "none"}, "notes_on_the_results": {"notes": ["By Löwdin's projections, Cl2's p orbital along the axis of Vzz holds 1.40 electrons, and the two across it 1.95 each on average; Cl3's p orbital along the axis of Vzz holds 1.69 electrons, and the two across it 1.83 each on average; Cl4's p orbital along the axis of Vzz holds 1.70 electrons, and the two across it 1.83 each on average. These counts move charge from anions to cations, so they compare only between sites with like neighbours, and to about 0.03 electron. In our tests such counts followed large changes of a gradient, but not always those of about 10%.", "Where the asymmetry is near 1, Vzz's sign and axis say little.", "The remaining notes are on the crystal's structure and ground state.", "The crystal's relaxation moved far from the starting structure."]}, "run_times": {"this_property": ["r²SCAN+rVV10 single point with electric field gradients (12 atoms, 144 k-points): 19 s on 16 vCPUs (Intel Xeon).", "r²SCAN+rVV10 single point (12 atoms, 144 k-points): 20 s on 16 vCPUs (Intel Xeon).", "Together these used 10 vCPU-minutes."]}}